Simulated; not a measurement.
{"formula": "Ba3YHf2O9", "space_group": "P-3m1", "property": "Bader charges", "method": {"name": "r²SCAN, with Bader's analysis of the density", "program": "our DFT code", "known_error": "In our tests on over 100 crystals, our DFT code's and VASP's mean charges of an element differed by 0.01 e in the median, and by about 0.3 e at most, in perchlorates, where our DFT code's match a calculation with all the electrons."}, "notes": ["A Bader charge is not an oxidation state: in a salt it's usually smaller, and in an alloy it also counts how the atoms share the space.", "Our own script averages the atoms' charges, and gives any maximum of the density on a bond between two like atoms of a non-metal or metalloid to those atoms.", "Electrons between the atoms, as in an electride, count as an atom's unless the density has a maximum there.", "The values leave out spin–orbit coupling.", "The remaining notes are on the crystal's structure and ground state.", "r²SCAN can give a metal moments that are too large, or that the real one lacks, and can choose the wrong order."], "caution": "The crystal's structure or ground state is in some doubt; see the notes after the results.", "structure": {"cell": {"a": 6.017, "c": 7.387}, "sites": [["Ba", "1a", 0, 0, 0], ["Ba", "2d", "1/3", "2/3", 0.3343], ["Y", "1b", 0, 0, 0.5], ["Hf", "2d", "1/3", "2/3", 0.8378], ["O", "3e", 0.5, 0, 0], ["O", "6i", 0.1728, 0.8272, 0.6768]], "relaxed_in": "r²SCAN", "starting_structure": "a calculated one from the Alexandria database"}, "values": {"mean_charges_e": {"Ba": 1.59, "Y": 2.2, "Hf": 2.68, "O": -1.37}, "mean_basin_volumes_Å3": {"Ba": 23.4, "Y": 11.7, "Hf": 9.8, "O": 14.5}}, "ground_state": {"method": "r²SCAN", "program": "our DFT code", "energy_above_hull_meV_per_atom": 57, "magnetic_order": "ferromagnetic", "kind_of_order_is_decided_in_this_method": false}, "notes_on_the_results": {"notes": ["The remaining notes are on the crystal's structure and ground state.", "The magnetic order is undecided, since the lowest states are too close to rank with confidence.", "The ground state's Fermi level lies about 0.2 eV below a gap of about 4.5 eV, with 1 hole between them for every 15 atoms. The crystal's carriers and moments are those of holes in its anions' p bands. A functional without exact exchange spreads such holes too far, and so can a hybrid on the same symmetric structure. A real crystal would probably trap them, on single anions or in bonds between two, and not be a magnetic metal."]}, "run_times": {"this_property": ["Our DFT code, r²SCAN single point with Bader charges (15 atoms, 448 k-points, spin-polarised): 24 s on 16 vCPUs (AMD EPYC)."]}}